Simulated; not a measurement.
{"series": "Guests put into the same voids of amorphous W₂N, in which only the guest changes", "guest": "Sb", "host": "amorphous W₂N", "what": "One extra Sb atom, put in turn into each cell's roomiest void and the roomiest that lies 4.5 Å or more from that, and the lowest way that was found out of the place in which it comes to rest. That can be the site of a host atom, which it has pushed away. These are single hops, often uphill or with neighbours moving too, and not a path across the film.", "method": "Plane-wave PAW DFT in our DFT code, in neutral cells at the host's own lattice, with a Gaussian smearing of 0.1 eV and no vibrational terms. r²SCAN relaxed the atoms to about 0.025 eV/Å, and ran climbing-image elastic bands to 0.06, at the one k-point (¼, ¼, ¼) and without the program's default test that a top has only one unstable direction. Its energies are single points with a search for lower electronic states, on a shifted 2×2×2 mesh, with a smooth cutoff centred on 510 eV, and are extrapolated to no smearing. PBEsol and RPBE have the same structures, scaled to the host's volume in that functional, with no relaxation or search of their own, so a very low barrier can come out negative. They start from r²SCAN's state, or for a foreign guest from V to Ni afresh, with a moment on it.", "search": "The learned potential PET-MAD-S 1.6 let the guest fall, up to six times, to any lower state that it found within 2 Å or behind a barrier under 0.3 eV. It then pulled it in up to 16 directions until it rested in a well 2 Å or more away, and relaxed up to six of those paths. r²SCAN ran up to four of the lowest. From r²SCAN's start, another learned potential then made bands to up to 32 points around the guest, and r²SCAN ran up to three of the lowest. Where r²SCAN met a lower start, both searches proposed again from there, for up to six rounds in all. r²SCAN's lowest band from the last start that moves the guest 1.8 Å or more is given, with any that ends in a well preferred.", "definitions": "The solution energy is the cell's with the guest, less the host's and that of an atom of the guest's element. Where the host relaxed to a lower state once the guest was taken out, that state is the reference (host_settled_by_eV). The barrier is the path's top over its start, and the top over the element is the sum of those two. Any settling of the glass along the path counts in its top and end. Where the guest's resting place includes the chief moves of a still lower state, which the same cell reached once a guest was taken out in another run, that one is the reference (host_settled_in_another_run_by_eV). An element's reference is its crystal, relaxed in each functional: rhombohedral Sb. A rate is (kT/h) exp(−barrier/kT), with that prefactor assumed, for a guest that is already at the start. It ignores the hop back, and so is no rate of diffusion. Neighbours lie within 0.45 Å of the sum of the two covalent radii. Charges and volumes are Bader's, and are null where the program warned of unstable basins at or beside the guest, and for Be, whose charges proved erratic. Moments are Hirshfeld's, and in a host that is otherwise no magnet a small one on the cell alone may be an artefact. atoms_near lists those within 3.6 Å of the guest, by their x, y and z from it in Å. band is at the one k-point, and gives each image's distance of the guest from its start in Å, and its energy in eV. Of the other bands, an unfinished one was usually stopped as too high, so its top is no saddle, and one to no well ends under 0.05 eV below its top. band's_warnings are the program's own codes. estimated_change_at_a_relaxed_volume_eV comes from the pressures and the bulk modulus, and isn't included in any value.", "lab_check": "This missed its check. It rests on three loose measurements of Cu's activation energy, with a mark of 25% on average. The last probably includes the energy of solution, and our mean top over the element is 58% under it. We found no value that we could use for amorphous Ta–N, Ta–Si–N, Ti–Si–N, W–N or a carbide. In 32 scored cases in metallic glasses the same barrier was on average 53% off, and too low in all. So these single hops' barriers and rates shouldn't be taken for those of long-range diffusion. No solution energy was checked.", "known_errors": "Sites differ, so in nitrides and carbides a case's mean solution energy has a standard error of about 0.24 eV (34% of its typical size), and its mean barrier one of 0.23 eV (18%). In other hosts those are 0.16 eV (26%) and 0.18 eV (16%). A missed path leaves a barrier too high, and a missed site leaves a solution energy too high and usually its barrier too low. A settling of the glass that no run exposed counts as binding, and leaves a solution energy too low. The later rounds of the search lowered the first round's top by over 0.1 eV in 161 of 791 voids. In 5% of hops the motion across the top is chiefly the host's, so the barrier of the guest's own step may differ. In 15 cases, a search twice as hard from another seed moved 90 solution energies by a mean of 0.24 eV (31% of their mean size): 22 down and 14 up by over 0.1 eV, and at worst by 2.0. It moved 88 barriers by a mean of 0.29 eV (22% of their mean size): 22 down and 24 up by over 0.1 eV, and at worst by 2.5. It moved those 15 cases' mean barriers by a mean of 0.16 eV (12% of their mean size). Going from the one k-point to the mesh moved 1309 barriers of voids and vacancies by a mean of 0.05 eV (5% of their mean size), and a 3×3×3 mesh then moved 16 voids' barriers by a mean of 0.02 eV (1% of their mean size). VASP's r²SCAN, on the same structures, differed from 23 barriers by a mean of 0.005 eV (0.5% of their mean size). The test of a top's order left 13 voids' barriers unchanged, 12 of them in metallic glasses. Three more, in trial cells of nitrides, gave no comparison, as the repeat found a lower start. No larger cell was tried.", "the_host": {"cells": "3 periodic cells with no surface, chosen from four or five for a low energy and no strong Bragg peak, though so small a cell can be partly ordered or demixed. Learned potentials quenched them from the melt (PET-MAD-S 1.6 at about 300 K/ps), with springs to keep hot anions from pairing. The learned PET-MAD-S 1.6 annealed each briefly and kept whichever of 520 or more local disturbances, swaps of unlike atoms among them, lowered it, and r²SCAN relaxed it to about zero stress. Such a glass can still settle further, and a deposited film can be more porous, less pure or crystalline.", "atoms_in_a_cell": {"N": 36, "W": 72}, "in_r²SCAN_without_spin": {"density_g_cm3": 16.05, "one_cell's_rough_bulk_modulus_GPa": 280, "states_at_the_Fermi_level_per_eV_and_atom": 0.44, "mean_Bader_charges_e": {"N": -1.51, "W": 0.76}}}, "over_the_voids": {"solution_energy_eV": {"count": 6, "r²SCAN's_range": [-0.38], "r²SCAN's_standard_error": 0.32, "methods'_agreement_beyond_0.05_eV": {"on_each_member's_sign": {"agree": 5, "disagree": 0, "too_close_to_tell": 1}, "on_each_pair's_order": {"agree": 13, "disagree": 1, "too_close_to_tell": 1}}}, "barrier_eV": {"count": 6, "r²SCAN's_range": [2.16, 3.55], "r²SCAN's_standard_error": 0.21, "methods'_agreement_beyond_0.05_eV": {"on_each_member's_sign": {"agree": 6, "disagree": 0}, "on_each_pair's_order": {"agree": 11, "disagree": 3, "too_close_to_tell": 1}}}, "top_over_the_element_eV": {"count": 6, "r²SCAN's_range": [2.23, 3.66], "r²SCAN's_standard_error": 0.22, "methods'_agreement_beyond_0.05_eV": {"on_each_member's_sign": {"agree": 6, "disagree": 0}, "on_each_pair's_order": {"agree": 8, "disagree": 6, "too_close_to_tell": 1}}}}, "voids": [{"cell": 1, "solution_energy_eV": {"r²SCAN": 1.25, "PBEsol": 0.43, "RPBE": 1.32}, "barrier_eV": {"r²SCAN": 2.16, "PBEsol": 2.42, "RPBE": 2.08}, "top_over_the_element_eV": {"r²SCAN": 3.4, "PBEsol": 2.84, "RPBE": 3.4}, "end_over_start_eV": {"r²SCAN": 2.03, "PBEsol": 2.33, "RPBE": 1.92}, "log10_of_the_hop's_rate_per_s": {"100 °C": {"r²SCAN": -16.3, "PBEsol": -19.7, "RPBE": -15.2, "spread": 4.5}, "400 °C": {"r²SCAN": -3.0, "PBEsol": -4.9, "RPBE": -2.4, "spread": 2.5}}, "in_r²SCAN": {"start's_distance_from_the_void_Å": 0.7, "at_the_start": {"neighbours": {"W": {"count": 9, "shortest_Å": 2.74, "mean_Å": 3.02}}, "charge_e": -0.17, "volume_Å³": 22.0, "moment_μB": 0.0, "atoms_near": "W -0.74 2.41 1.07; N 1.07 -1.02 -2.36; W -0.12 -2.45 1.34; W -2.71 0.89 -0.10; W 1.91 2.05 0.88; N -1.88 1.21 -1.94; W -0.51 0.05 -2.92; W 1.96 0.96 -2.01; N -0.62 -0.95 2.74; W -2.43 -0.99 1.68; N 1.79 0.75 2.46; N 1.78 -2.60 0.11; W -2.51 -1.99 -0.90; W 2.60 -1.72 -1.47; N -0.96 -3.10 -1.37"}, "host_atoms_displaced_over_1_Å_at_the_start": {"N": 1}, "rise_in_the_cell's_pressure_on_insertion_GPa": 1.76, "estimated_change_at_a_relaxed_volume_eV": {"solution_energy": -0.05, "barrier": -0.2}, "at_the_top": {"neighbours": {"W": {"count": 9, "shortest_Å": 2.61, "mean_Å": 2.96}}, "charge_e": -0.25, "volume_Å³": 22.4, "moment_μB": 0.0, "atoms_near": "W 0.49 2.56 0.16; W 0.62 -1.65 -1.98; W -0.79 -0.90 2.43; N -1.38 1.11 2.06; N -0.69 -2.57 -0.76; W 0.65 -2.68 0.87; W 2.50 0.38 -1.43; W 2.42 0.78 1.56; W 0.32 0.82 -3.03; N -0.92 -0.84 -3.11; W 0.40 1.72 2.86; N -2.67 -1.19 1.67; W -2.45 2.26 0.51; N 2.70 -1.74 -1.48; W -2.35 -2.64 0.20"}, "moving_most_across_the_top": "W, 3.0 Å from the guest", "at_the_end": {"neighbours": {"W": {"count": 8, "shortest_Å": 2.61, "mean_Å": 2.87}}, "charge_e": -0.4, "volume_Å³": 22.4, "moment_μB": 0.0}, "jump_Å": 2.85, "neighbours_left_behind": 7, "other_atoms_that_moved_over_1_Å": ["W 1.5", "N 1.4", "W 1.3"], "band": [[0.0, 0.0], [0.3, 0.28], [1.0, 1.13], [1.3, 1.83], [1.4, 1.17], [1.3, 0.97], [1.4, 0.73], [1.8, 1.54], [2.1, 2.16], [2.4, 2.04], [2.9, 1.98]], "other_bands'_tops_eV": ["2.31 (unfinished)", "2.87 (unfinished)", "4.11 (unfinished)"], "moved_with_spin": false, "rise_in_the_cell's_pressure_from_start_to_top_GPa": 2.2}}, {"cell": 1, "solution_energy_eV": {"r²SCAN": -0.38, "PBEsol": -1.13, "RPBE": -0.14}, "barrier_eV": {"r²SCAN": 2.61, "PBEsol": 2.36, "RPBE": 2.3}, "top_over_the_element_eV": {"r²SCAN": 2.23, "PBEsol": 1.24, "RPBE": 2.16}, "end_over_start_eV": {"r²SCAN": 0.49, "PBEsol": 0.31, "RPBE": 0.45}, "log10_of_the_hop's_rate_per_s": {"100 °C": {"r²SCAN": -22.3, "PBEsol": -19.0, "RPBE": -18.1, "spread": 4.2}, "400 °C": {"r²SCAN": -6.4, "PBEsol": -4.6, "RPBE": -4.0, "spread": 2.4}}, "in_r²SCAN": {"start's_distance_from_the_void_Å": 0.7, "at_the_start": {"neighbours": {"W": {"count": 9, "shortest_Å": 2.73, "mean_Å": 2.98}}, "charge_e": -0.43, "volume_Å³": 23.3, "moment_μB": 0.0, "atoms_near": "W 1.18 -1.75 -1.72; W -2.73 0.12 0.27; W 1.64 1.72 -1.51; W 1.45 -2.02 1.35; W -1.19 2.50 0.82; W -0.08 0.85 2.88; N -2.01 0.98 2.01; N 2.58 -0.13 -1.61; W -1.85 -1.77 -1.69; N 0.28 3.15 -0.49; N 0.70 -3.15 -0.37; N 1.25 -0.72 2.96; W 1.54 2.76 1.19; W 3.35 0.43 0.29"}, "host_atoms_displaced_over_1_Å_at_the_start": {"N": 5, "W": 2}, "rise_in_the_cell's_pressure_on_insertion_GPa": 1.51, "estimated_change_at_a_relaxed_volume_eV": {"solution_energy": -0.04, "barrier": -0.04}, "at_the_top": {"neighbours": {"W": {"count": 9, "shortest_Å": 2.61, "mean_Å": 2.97}}, "charge_e": -0.31, "volume_Å³": 21.7, "moment_μB": 0.0}, "moving_most_across_the_top": "the guest", "at_the_end": {"neighbours": {"W": {"count": 8, "shortest_Å": 2.74, "mean_Å": 2.96}}, "charge_e": -0.18, "volume_Å³": 24.5, "moment_μB": 0.0}, "jump_Å": 2.9, "neighbours_left_behind": 6, "other_atoms_that_moved_over_1_Å": ["W 2.8", "N 1.3"], "band": [[0.0, 0.0], [0.3, 1.72], [0.8, 2.71], [1.4, 2.61], [1.2, 1.66], [1.8, 1.82], [2.9, 0.58]], "other_bands'_tops_eV": ["3.24", "3.30 (unfinished)", "4.14 (unfinished)"], "moved_with_spin": false, "rise_in_the_cell's_pressure_from_start_to_top_GPa": 0.62}}, {"cell": 2, "doubts": ["Some of these results are doubtful; see the notes after them."], "solution_energy_eV": {"PBEsol": 0.17, "RPBE": 0.56}, "barrier_eV": {"r²SCAN": 2.79, "PBEsol": 3.34, "RPBE": 2.59}, "top_over_the_element_eV": {"r²SCAN": 3.23, "PBEsol": 3.51, "RPBE": 3.15}, "end_over_start_eV": {"r²SCAN": 2.64, "PBEsol": 3.32, "RPBE": 2.51}, "log10_of_the_hop's_rate_per_s": {"100 °C": {"r²SCAN": -24.8, "PBEsol": -32.2, "RPBE": -22.1, "spread": 10.1}, "400 °C": {"r²SCAN": -7.8, "PBEsol": -11.9, "RPBE": -6.3, "spread": 5.6}}, "in_r²SCAN": {"start's_distance_from_the_void_Å": 0.9, "at_the_start": {"neighbours": {"W": {"count": 9, "shortest_Å": 2.68, "mean_Å": 2.97}}, "charge_e": -0.32, "volume_Å³": 21.0, "moment_μB": 0.0}, "host_atoms_displaced_over_1_Å_at_the_start": {"N": 3, "W": 3}, "rise_in_the_cell's_pressure_on_insertion_GPa": 3.29, "estimated_change_at_a_relaxed_volume_eV": {"solution_energy": -0.18, "barrier": -0.67}, "at_the_top": {"neighbours": {"W": {"count": 10, "shortest_Å": 2.56, "mean_Å": 2.92}}, "charge_e": -0.36, "volume_Å³": 20.7, "moment_μB": 0.0, "atoms_near": "W -1.41 -1.43 1.59; W 1.53 1.92 -0.75; W 0.79 -2.34 -1.02; W -0.91 1.48 -2.14; W 0.08 1.51 2.42; W -1.51 2.49 0.42; N 2.38 0.38 -1.78; W -1.99 -1.06 -2.06; N -2.76 -1.50 0.02; N 1.78 2.23 1.31; W -3.11 0.58 -0.21; W 0.74 -0.45 -3.05; N -1.19 0.12 3.16; W 3.45 -0.13 0.00"}, "moving_most_across_the_top": "N, 3.9 Å from the guest", "at_the_end": {"neighbours": {"W": {"count": 9, "shortest_Å": 2.57, "mean_Å": 2.85}}, "charge_e": -0.36, "volume_Å³": 20.4, "moment_μB": 0.0}, "jump_Å": 2.6, "neighbours_left_behind": 6, "other_atoms_that_moved_over_1_Å": ["N 1.5", "W 1.3"], "band": [[0.0, 0.0], [0.1, 0.24], [0.2, 0.29], [0.3, 0.54], [0.4, 1.29], [0.7, 1.95], [1.3, 2.16], [2.0, 2.41], [2.5, 2.49], [2.6, 2.63], [2.6, 2.5]], "other_bands'_tops_eV": ["2.42 (to no well)", "3.97 (unfinished)", "5.40 (unfinished)"], "moved_with_spin": false, "rise_in_the_cell's_pressure_from_start_to_top_GPa": 3.95}, "notes_on_the_results": {"doubts": ["The motion across the top is chiefly that of other atoms, so the barrier of the hopping atom's own step may differ."]}}, {"cell": 2, "solution_energy_eV": {"r²SCAN": 1.21, "PBEsol": 0.99, "RPBE": 1.4}, "barrier_eV": {"r²SCAN": 2.44, "PBEsol": 2.23, "RPBE": 2.04}, "top_over_the_element_eV": {"r²SCAN": 3.66, "PBEsol": 3.23, "RPBE": 3.44}, "end_over_start_eV": {"r²SCAN": 1.9, "PBEsol": 2.01, "RPBE": 1.65}, "log10_of_the_hop's_rate_per_s": {"100 °C": {"r²SCAN": -20.1, "PBEsol": -17.2, "RPBE": -14.7, "spread": 5.4}, "400 °C": {"r²SCAN": -5.1, "PBEsol": -3.6, "RPBE": -2.1, "spread": 3.0}}, "host_settled_in_another_run_by_eV": {"r²SCAN": 0.25}, "in_r²SCAN": {"start's_distance_from_the_void_Å": 0.6, "at_the_start": {"neighbours": {"W": {"count": 8, "shortest_Å": 2.64, "mean_Å": 2.79}}, "charge_e": -0.4, "volume_Å³": 19.8, "moment_μB": 0.0}, "host_atoms_displaced_over_1_Å_at_the_start": {"N": 2}, "rise_in_the_cell's_pressure_on_insertion_GPa": 3.2, "estimated_change_at_a_relaxed_volume_eV": {"solution_energy": -0.16, "barrier": -0.25}, "at_the_top": {"neighbours": {"W": {"count": 7, "shortest_Å": 2.63, "mean_Å": 2.9}}, "charge_e": -0.33, "volume_Å³": 21.7, "moment_μB": 0.0}, "moving_most_across_the_top": "W, 4.6 Å from the guest", "at_the_end": {"neighbours": {"W": {"count": 7, "shortest_Å": 2.63, "mean_Å": 2.92}}, "charge_e": -0.32, "volume_Å³": 22.2, "moment_μB": 0.0}, "jump_Å": 2.21, "neighbours_left_behind": 4, "other_atoms_that_moved_over_1_Å": ["W 1.6", "N 1.4", "N 1.2", "W 1.2", "N 1.0"], "band": [[0.0, 0.0], [0.1, 0.18], [0.2, 1.07], [0.5, 1.52], [0.9, 1.53], [1.1, 1.74], [1.2, 1.91], [1.4, 2.29], [1.7, 2.0], [2.0, 2.06], [2.2, 1.79]], "other_bands'_tops_eV": ["2.95 (unfinished)", "4.88 (unfinished)", "5.79 (unfinished)"], "proposed_paths_that_gave_no_band": 1, "moved_with_spin": false, "rise_in_the_cell's_pressure_from_start_to_top_GPa": 1.94}}, {"cell": 3, "barrier_eV": {"PBEsol": 2.19, "RPBE": 2.09}, "end_over_start_eV": {"PBEsol": 1.83, "RPBE": 1.81}, "log10_of_the_hop's_rate_per_s": {"100 °C": {"r²SCAN": -16.5, "PBEsol": -16.7, "RPBE": -15.4, "spread": 1.3}, "400 °C": {"r²SCAN": -3.1, "PBEsol": -3.2, "RPBE": -2.5, "spread": 0.7}}, "in_r²SCAN": {"start's_distance_from_the_void_Å": 1.0, "at_the_start": {"neighbours": {"W": {"count": 8, "shortest_Å": 2.74, "mean_Å": 2.93}}, "charge_e": -0.14, "volume_Å³": 21.6, "moment_μB": 0.0}, "host_atoms_displaced_over_1_Å_at_the_start": {"N": 2, "W": 2}, "rise_in_the_cell's_pressure_on_insertion_GPa": 1.51, "estimated_change_at_a_relaxed_volume_eV": {"solution_energy": -0.04, "barrier": -0.01}, "at_the_top": {"neighbours": {"W": {"count": 7, "shortest_Å": 2.68, "mean_Å": 2.89}}, "charge_e": -0.22, "volume_Å³": 23.1, "moment_μB": 0.0}, "moving_most_across_the_top": "N, 3.4 Å from the guest", "at_the_end": {"neighbours": {"W": {"count": 8, "shortest_Å": 2.67, "mean_Å": 3.02}}, "charge_e": -0.26, "volume_Å³": 24.5, "moment_μB": 0.0}, "jump_Å": 2.37, "neighbours_left_behind": 5, "other_atoms_that_moved_over_1_Å": ["W 2.3", "N 1.8", "N 1.8", "W 1.4", "N 1.4", "W 1.3"], "band": [[0.0, 0.0], [0.5, 0.29], [0.8, 1.24], [1.0, 1.14], [1.0, 1.08], [1.1, 1.61], [1.2, 2.09], [1.3, 1.85], [1.5, 1.73], [2.2, 1.83], [2.4, 1.7]], "other_bands'_tops_eV": ["2.60", "3.07 (unfinished)", "3.34 (unfinished)", "4.93 (unfinished)"], "moved_with_spin": false, "rise_in_the_cell's_pressure_from_start_to_top_GPa": 0.25}}, {"cell": 3, "doubts": ["Some of these results are doubtful; see the notes after them."], "solution_energy_eV": {"r²SCAN": -0.17, "RPBE": 0.0}, "barrier_eV": {"r²SCAN": 3.55, "PBEsol": 3.59, "RPBE": 3.27}, "top_over_the_element_eV": {"r²SCAN": 3.38, "PBEsol": 2.95, "RPBE": 3.27}, "end_over_start_eV": {"r²SCAN": 3.29, "PBEsol": 3.39, "RPBE": 3.05}, "log10_of_the_hop's_rate_per_s": {"100 °C": {"r²SCAN": -35.0, "PBEsol": -35.6, "RPBE": -31.3, "spread": 4.3}, "400 °C": {"r²SCAN": -13.4, "PBEsol": -13.7, "RPBE": -11.3, "spread": 2.4}}, "host_settled_by_eV": {"r²SCAN": 0.93}, "in_r²SCAN": {"start's_distance_from_the_void_Å": 1.8, "at_the_start": {"neighbours": {"W": {"count": 8, "shortest_Å": 2.73, "mean_Å": 2.92}}, "charge_e": -0.39, "volume_Å³": 22.1, "moment_μB": 0.0, "atoms_near": "W -0.36 -1.90 1.93; W 0.32 2.19 -1.61; W 1.01 2.19 1.35; W -1.27 0.77 2.40; W 0.97 -1.03 -2.49; N -0.03 0.63 -2.82; N -0.18 -2.52 -1.55; N 1.63 -1.34 2.09; W -2.83 -1.19 0.01; W -2.37 1.26 -1.53; N -2.26 -0.95 1.97; N 2.03 2.38 -0.41; W 2.90 -1.36 0.49; N -2.49 -0.69 -1.96; N -0.97 2.74 1.74; N 0.77 1.09 3.13"}, "host_atoms_displaced_over_1_Å_at_the_start": {"N": 6, "W": 4}, "rise_in_the_cell's_pressure_on_insertion_GPa": 1.95, "estimated_change_at_a_relaxed_volume_eV": {"solution_energy": -0.06, "barrier": -0.35}, "at_the_top": {"neighbours": {"N": {"count": 1, "shortest_Å": 2.36, "mean_Å": 2.36}, "W": {"count": 8, "shortest_Å": 2.56, "mean_Å": 2.8}}, "charge_e": -0.17, "volume_Å³": 20.0, "moment_μB": 0.0}, "moving_most_across_the_top": "W, 2.6 Å from the guest", "at_the_end": {"neighbours": {"N": {"count": 1, "shortest_Å": 2.37, "mean_Å": 2.37}, "W": {"count": 9, "shortest_Å": 2.59, "mean_Å": 2.88}}, "charge_e": -0.21, "volume_Å³": 20.2, "moment_μB": 0.0}, "jump_Å": 3.45, "neighbours_left_behind": 5, "other_atoms_that_moved_over_1_Å": ["W 1.6"], "band": [[0.0, 0.0], [0.0, 0.08], [0.1, 0.36], [0.2, 0.96], [0.3, 1.05], [0.8, 1.7], [1.8, 2.27], [2.5, 2.35], [2.9, 3.35], [3.3, 3.56], [3.5, 3.37]], "other_bands'_tops_eV": ["3.69 (unfinished)"], "moved_with_spin": false, "rise_in_the_cell's_pressure_from_start_to_top_GPa": 3.17}, "notes_on_the_results": {"doubts": ["The host settled by 0.9 eV around this guest, so its cell is no longer quite the one that other guests met."]}}], "run_times": ["a search for paths on the learned potential PET-MAD-S 1.6 (109 atoms): 4,999 s on 16 vCPUs (AMD EPYC).", "r²SCAN relaxations and elastic bands in our DFT code, for a guest in a void, 16 runs (109 atoms): 27 to 204 s each on one H100.", "searches for saddles and their ends with a learned potential, and not DFT, 7 runs (109 atoms): 24 to 102 s each on one shared H100.", "searches for lower electronic states, and single points in r²SCAN, PBEsol and RPBE, in our DFT code, 7 runs (108 to 109 atoms): 54 to 121 s each on one H100.", "a search for paths on the learned potential PET-MAD-S 1.6, 3 runs (109 atoms): 1,959 to 2,599 s each on 4 vCPUs (AMD EPYC).", "r²SCAN relaxation of an element's crystal in our DFT code (2 atoms): 18 s on 8 vCPUs (AMD EPYC).", "PBEsol relaxation of an element's crystal in our DFT code (2 atoms): 12 s on 8 vCPUs (AMD EPYC).", "RPBE relaxation of an element's crystal in our DFT code (2 atoms): 16 s on 8 vCPUs (AMD EPYC).", "searches for lower electronic states, and single points in r²SCAN, PBEsol and RPBE, in our DFT code, 3 runs (108 atoms): 32 to 42 s each on one H200."]}